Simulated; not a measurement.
{"formula": "MnNi4Pt", "space_group": "F-43m", "property": "relaxed structure and formation energy", "method": {"name": "r²SCAN", "program": "dft", "known_error": "On magnetic metals in our tests, it missed measured formation enthalpies by 0.08 eV per atom and volumes by 2% on average. Its competing phases and elements may have used any of our builds. Put on one zero, their energies agreed within 0.13 meV per atom in nine of ten, but about one magnetic run in fifty ended in another state."}, "notes": ["A learned potential took the relaxation's first steps, and DFT finished it. No distortion of lower symmetry was looked for, except any that an order of spins or orbitals brings, so the crystal may be unstable against one.", "The values with spin–orbit coupling rest on a further run, with no atom moved and the spins started along c. All the others leave it out.", "The hull is built from a list of measured and predicted phases of these elements, in the same method. Most of those were relaxed by a learned potential and then loosely by DFT, which in a few left the potential's cell as it was.", "In our tests the cohesive energies of 22 transition metals missed by 0.4 eV per atom on average, and a compound carries its elements' errors in proportion.", "The states at the Fermi level are averaged over about 0.1 eV.", "The formation energy is relative to antiferromagnetic δ-Mn (lower in r²SCAN than its usual form), ferromagnetic fcc Ni and fcc Pt.", "Our list of phases has no other structure of this formula, so none was compared.", "r²SCAN can give a metal moments that are too large, or that the real one lacks, and can choose the wrong order."], "caution": "Some of these results are doubtful; see the notes after them.", "structure": {"cell": {"a": 6.599}, "sites": [["Mn", "4a", 0, 0, 0], ["Ni", "16e", 0.6242, 0.6242, 0.6242], ["Pt", "4c", 0.25, 0.25, 0.25]], "relaxed_in": "r²SCAN", "before_relaxation": {"source": "a calculated one from the Alexandria database", "space_group": "F-43m", "cell": {"a": 6.651}, "sites": [["Mn", "4a", 0, 0, 0], ["Ni", "16e", 0.6248, 0.6248, 0.6248], ["Pt", "4c", 0.25, 0.25, 0.25]]}}, "values": {"formation_energy_eV_per_atom": -0.138, "energy_above_hull_meV_per_atom": 115, "cohesive_energy_eV_per_atom": 4.72, "band_gap_eV": 0.0, "states_at_fermi_level_per_eV_per_atom": 0.95, "unenhanced_sommerfeld_coefficient_mJ_per_K2_per_mol_of_atoms": 2.24, "density_g_per_cm3": 11.21, "volume_Å3_per_atom": 11.97, "magnetic_order": "ferromagnetic", "kind_of_order_is_decided_in_this_method": true, "net_moment_μB_per_formula_unit": 6.74, "formation_energy_with_spin_orbit_eV_per_atom": -0.135, "band_gap_with_spin_orbit_eV": 0.0, "states_at_fermi_level_with_spin_orbit_per_eV_per_atom": 0.94, "dimensions_of_bonding": 3, "is_polar": false, "nearest_neighbours_Å": {"Ni–Ni": 2.32, "Ni–Pt": 2.73, "Mn–Ni": 2.74}, "neighbours": {"Mn": "12 Ni at 2.74 Å and 4 Pt at 2.86 Å", "Ni": "6 Ni (3 at 2.32 and 3 at 2.35 Å), 3 Pt at 2.73 Å and 3 Mn at 2.74 Å [icosahedron]", "Pt": "12 Ni at 2.73 Å and 4 Mn at 2.86 Å"}, "lowest_mixture_of_other_formulas": [{"formula": "Ni", "share_of_atoms": 0.667}, {"formula": "MnPt", "space_group": "P4/mmm", "share_of_atoms": 0.333, "formation_energy_eV_per_atom": -0.76, "structure_is_from": "the Materials Project"}], "energy_above_that_mixture_meV_per_atom": 115}, "notes_on_the_results": {"notes": ["A non-collinear magnetic order, of which none was calculated, is likely to be lower."]}, "run_times": {"relaxation_and_ground_state": ["The learned potential PET-OMat, first guess at the structure, which DFT may not use (6 atoms): 7 s on 4 vCPUs (AMD EPYC).", "r²SCAN single point, 7 runs (spin-polarised): from 9 s (6 atoms, 5×5×5 k-mesh) to 53 s (12 atoms, 256 k-points, light settings) on 4 vCPUs (Intel Xeon), summing to 3.2 min.", "r²SCAN single point, 5 runs (spin-polarised): from 24 s (12 atoms, 784 k-points) to 63 s (24 atoms, 392 k-points) on 16 vCPUs (Intel Xeon), summing to 3.4 min.", "r²SCAN relaxation (6 atoms, 8×8×8 k-mesh, spin-polarised, 4 steps): 25 s on 4 vCPUs (Intel Xeon).", "r²SCAN relaxation, 3 runs (spin-polarised): from 28 s (12 atoms, 256 k-points, 5 steps) to 65 s (12 atoms, 256 k-points, 6 steps) on 16 vCPUs (Intel Xeon), summing to 2.5 min.", "r²SCAN single point with band energies (6 atoms, 11×11×11 k-mesh, bands at 108 k-points, spin-polarised): 79 s on 4 vCPUs (Intel Xeon).", "r²SCAN single point with density of states (6 atoms, 7×7×7 k-mesh, 14×14×14 k-mesh for the density of states, spin-polarised): 47 s on 4 vCPUs (Intel Xeon).", "r²SCAN+SOC single point with density of states (6 atoms, 7×7×7 k-mesh, 14×14×14 k-mesh for the density of states): 36 s on 16 vCPUs (Intel Xeon).", "Together these used 2.1 vCPU-hours."]}}